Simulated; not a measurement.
{"formula": "Ca3PdSi3", "space_group": "Cmcm", "property": "Bader charges", "method": {"name": "r²SCAN, with Bader's analysis of the density", "program": "our DFT code", "known_error": "In our tests on over 100 crystals, our DFT code's and VASP's mean charges of an element differed by 0.01 e in the median, and by about 0.3 e at most, in perchlorates, where our DFT code's match a calculation with all the electrons."}, "notes": ["Sites are numbered by element in the order of the structure's list, and are given only where an element's atoms differ by 0.05 e or more.", "A Bader charge is not an oxidation state: in a salt it's usually smaller, and in an alloy it also counts how the atoms share the space.", "Our own script averages the atoms' charges, and gives any maximum of the density on a bond between two like atoms of a non-metal or metalloid to those atoms.", "Electrons between the atoms, as in an electride, count as an atom's unless the density has a maximum there."], "structure": {"cell": {"a": 4.234, "b": 10.673, "c": 13.274}, "sites": [["Ca", "4c", 0, 0.0123, 0.25], ["Ca", "8f", 0, 0.276, 0.6038], ["Pd", "4a", 0, 0, 0], ["Si", "4c", 0, 0.3104, 0.25], ["Si", "8f", 0, 0.4346, 0.0909]], "relaxed_in": "r²SCAN", "starting_structure": "a calculated one from the Alexandria database"}, "values": {"mean_charges_e": {"Ca": 1.35, "Pd": -1.01, "Si": -1.01}, "charges_of_unlike_sites_e": {"Si1": -1.38, "Si2": -0.82}, "mean_basin_volumes_Å3": {"Ca": 14.4, "Pd": 26.0, "Si": 26.9}}, "ground_state": {"method": "r²SCAN", "program": "our DFT code", "energy_above_hull_meV_per_atom": 43, "magnetic_order": "none"}, "run_times": {"this_property": ["Our DFT code, r²SCAN single point with Bader charges (14 atoms, 324 k-points): 13 s on 16 vCPUs (Intel Xeon)."]}}